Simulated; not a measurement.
{"formula": "IrCu3Zn", "space_group": "P2_1/m", "property": "relaxed structure and formation energy", "method": {"name": "r²SCAN", "program": "dft", "known_error": "On alloys and other crystals with few anions or none in our tests, it missed measured formation enthalpies by 0.05 eV per atom and volumes by 1.5% on average. Its competing phases and elements may have used any of our builds. Put on one zero, their energies agreed within 0.13 meV per atom in nine of ten, but about one magnetic run in fifty ended in another state."}, "notes": ["A learned potential took the relaxation's first steps, and DFT finished it. No distortion of lower symmetry was looked for, except any that an order of spins or orbitals brings, so the crystal may be unstable against one.", "The values with spin–orbit coupling rest on a further run, with no atom moved. All the others leave it out.", "The hull is built from a list of measured and predicted phases of these elements, in the same method. Most of those were relaxed by a learned potential and then loosely by DFT, which in a few left the potential's cell as it was.", "In our tests the cohesive energies of 22 transition metals missed by 0.4 eV per atom on average, and a compound carries its elements' errors in proportion.", "The states at the Fermi level are averaged over about 0.1 eV.", "A label such as Cu1 counts that element's sites, in the structure's order.", "The formation energy is relative to fcc Ir, fcc Cu and hcp Zn.", "Our list of phases has no other structure of this formula, so none was compared."], "values": {"formation_energy_eV_per_atom": 0.009, "energy_above_hull_meV_per_atom": 105, "cohesive_energy_eV_per_atom": 4.05, "band_gap_eV": 0.0, "states_at_fermi_level_per_eV_per_atom": 0.4, "unenhanced_sommerfeld_coefficient_mJ_per_K2_per_mol_of_atoms": 0.95, "density_g_per_cm3": 11.88, "volume_Å3_per_atom": 12.53, "magnetic_order": "none", "formation_energy_with_spin_orbit_eV_per_atom": 0.008, "band_gap_with_spin_orbit_eV": 0.0, "states_at_fermi_level_with_spin_orbit_per_eV_per_atom": 0.43, "dimensions_of_bonding": 3, "is_polar": false, "nearest_neighbours_Å": {"Cu–Zn": 2.53, "Cu–Cu": 2.54, "Ir–Zn": 2.54}, "neighbours": {"Ir": "2 Zn at 2.54 and 2.57 Å and 10 Cu at 2.59 to 2.66 Å [anticuboctahedron]", "Cu1": "4 Zn (1 at 2.53, 2 at 2.59 and 1 at 2.72 Å), 5 Cu (1 at 2.54, 1 at 2.58 and 3 at 2.63 Å) and 3 Ir (2 at 2.59 and 1 at 2.61 Å) [anticuboctahedron]", "Cu2": "6 Cu at 2.54 to 2.63 Å, 3 Ir (2 at 2.60 and 1 at 2.62 Å) and 3 Zn (2 at 2.64 and 1 at 2.71 Å) [anticuboctahedron]", "Cu3": "7 Cu (3 at 2.54, 2 at 2.59 and 2 at 2.62 Å), 4 Ir (3 at 2.63 and 1 at 2.66 Å) and 1 Zn at 2.65 Å [anticuboctahedron]", "Zn": "8 Cu at 2.53 to 2.72 Å, 2 Ir at 2.54 and 2.57 Å and 2 Zn at 2.68 Å [anticuboctahedron]"}, "shortest_distances_of_other_pairs_Å": {"Ir–Ir": 3.78}, "lowest_mixture_of_other_formulas": [{"formula": "Cu", "share_of_atoms": 0.6}, {"formula": "IrZn", "space_group": "C2/m", "share_of_atoms": 0.4, "formation_energy_eV_per_atom": -0.24, "structure_is_from": "OQMD"}], "energy_above_that_mixture_meV_per_atom": 105}, "structure": {"cell": {"a": 4.47, "b": 4.275, "c": 6.875, "beta": 107.47}, "sites": [["Ir", "2e", 0.2377, 0.25, 0.2914], ["Cu", "2e", 0.026, 0.25, 0.8944], ["Cu", "2e", 0.4246, 0.25, 0.6903], ["Cu", "2e", 0.8404, 0.25, 0.507], ["Zn", "2e", 0.6471, 0.25, 0.1031]], "relaxed_in": "r²SCAN", "before_relaxation": {"source": "a calculated one from the Alexandria database", "space_group": "P2_1/m", "cell": {"a": 4.517, "b": 4.333, "c": 6.988, "beta": 107.77}, "sites": [["Ir", "2e", 0.2381, 0.25, 0.2924], ["Cu", "2e", 0.026, 0.25, 0.8953], ["Cu", "2e", 0.4267, 0.25, 0.6903], ["Cu", "2e", 0.8418, 0.25, 0.5079], ["Zn", "2e", 0.6469, 0.25, 0.1054]]}}, "notes_on_the_results": {"notes": ["No lower state came from starting with parallel or opposed spins."]}, "run_times": {"relaxation_and_ground_state": ["The learned potential PET-MAD, first guess at the structure, which DFT may not use (10 atoms): 12 s on 4 vCPUs (AMD EPYC).", "r²SCAN single point, 4 runs (10 atoms): from 14 s (72 k-points, spin-polarised) to 18 s (240 k-points, light settings) on 4 vCPUs (Intel Xeon), summing to 66 s.", "r²SCAN single point, 9 runs: from 6 s (10 atoms, 280 k-points, spin-polarised, light settings) to 41 s (20 atoms, 140 k-points, spin-polarised, light settings) on 16 vCPUs, summing to 2.9 min.", "r²SCAN relaxation (10 atoms, 288 k-points, 5 steps): 18 s on 16 vCPUs (Intel Xeon).", "r²SCAN single point with band energies (10 atoms, 378 k-points, bands at 492 k-points): 22 s on 16 vCPUs (Intel Xeon).", "r²SCAN single point with density of states (10 atoms, 180 k-points, 1,440-point k-mesh for the density of states): 17 s on 16 vCPUs (Intel Xeon).", "r²SCAN+SOC single point with density of states (10 atoms, 180 k-points, 1,440-point k-mesh for the density of states): 69 s on 16 vCPUs (Intel Xeon).", "Together these used 84 vCPU-minutes."]}}